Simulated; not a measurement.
{"film": "Al3Sc", "face": "Al₃Sc(111)", "precursor": "ScCp2Cl", "co_reactants": ["AlCl3", "H2"], "abbreviations": {"CpH": "cyclopentadiene, C5H6", "Cp": "cyclopentadienyl, C5H5"}, "about": "A calculated cycle of thermal atomic layer deposition (ALD), in growth on one face of the film itself, so it says nothing of nucleation on another material. Its values are calculated, and use a measurement only where they say so. The precursor and the process may never have been tried, and volatility wasn't calculated. * marks an adsorbed species, (g) a gas and (s) a solid. Formulas show which atoms are joined, and no multiple bonds.", "caveat": "In rev-vdW-DF2's tests of this slab with Cl, CO and an adatom, a finer k-mesh than the energies' moved an energy of adsorption by up to 0.03 eV (2.3%), a wider cell (where the site was the same) by 0.04 eV (2.8%), and more held layers by 0.11 eV (7.6%), where the percentages are of those energies' mean size.", "series": ["Thermal ALD on Al₃Sc(111) with AlCl3 and then H2, in which the metal's precursor changes", "Thermal ALD on Al₃Sc(111) from ScCp2Cl, in which the co-reactant changes", "Thermal ALD from ScCp2Cl and AlCl3 and then H2, in which the film or its face changes"], "conditions": "ScCp2Cl at 10 Pa for 2 s, then AlCl3 at 100 Pa for 10 s, then H2 at 100 Pa for 10 s, each followed by 5 s in vacuum. Single ScCp2Cl units are in equilibrium with larger molecules, which are taken to land as such units with no barrier. Single AlCl3 units are in equilibrium with larger molecules, which are taken to land as such units with no barrier.", "method": {"slab": "The slab was cut from the crystal at rev-vdW-DF2's lattice (a = 4.094 Å), and is 7.3 Å thick, with its lowest 50% of atoms held and Al and Sc outermost. In rev-vdW-DF2 it had the lowest surface energy of 9 endings of 5 low-index faces that aren't polar, each in its smallest cell, at chemical potentials midway between those of the film's equilibria with its two neighbouring solids.", "dft": "Plane-wave PAW DFT in our DFT code. Each adsorbed fragment and each step was calculated alone on a slab about 11 to 14 Å wide. Learned potentials proposed poses and paths, and rev-vdW-DF2 gave the structures and the adsorbates' harmonic vibrations. r²SCAN+rVV10, optB88-vdW and RPBE are single points on those. optB88-vdW is close kin to rev-vdW-DF2, so their agreement shows little. RPBE has no dispersion, and can leave a molecule unbound on those structures, which acts as a false barrier to its landing, so its kinetics means little for bulky precursors.", "network": "The steps were listed by rule: the loss of each ligand, the scissions of small fragments, chosen transfers of H and of ligands, and the ways to volatile products. A step outside that list may be faster. A metal complex or silane that any of our cycles doses is taken only in the pose in which it lands, even where a step makes it on the face. Some have a form that is lower by 0.2 to about 2 eV, so such a step can be far too slow. A larger ligand breaks down only by the one or two routes that a rough search with the learned potential PET-MAD found easiest, and takes H in one order. That choice matters: for one Ru precursor, adding other cycles' carbon fragments cut the growth 7 to 600 times, and the precursor's own deposition thousands of times. The co-reactant by itself runs on all this cycle's steps, which depend on the precursor's ligands, so its own deposit, and whether growth counts as self-limited, can differ greatly between cycles on one face.", "rates": "Harmonic transition-state theory, on the adsorbates' own modes less a saddle's lowest, with those under 50 cm⁻¹ raised to that, and ideal gases with their full entropy. There's no tunnelling, and equivalent paths count once. Diffusion and a molecule's landing in its adsorbed state are assumed to have no barrier. An atom joins or leaves a solid, with no barrier, as a bare adatom. On a flat face a lone one usually lies well above the solid, so the last ligand may leave more easily at a real step or island. A metal atom can also do so with one of the face's O, as at a kink, and in a further run with one halogen. Either can give etching, which may or may not be real. Where DFT's layers of a compound film's own elements, or of Al or Zn, gather into islands, atoms also pass straight between those and the solids, which can speed etching as well as growth, though a step's values are a lone adatom's. Other atoms first have to leave theirs.", "simulation": "Our own mean-field rate equations, with 15 sites a nm² and nothing fitted to measurements, ran from the clean face for up to 100 cycles. Residues can go on building up for thousands, so even a growth that isn't marked as still changing may later fall, or stop. By-products never return, one with a metal, Si or B but no C or H leaves no faster than its vapour pressure in that functional allows (where it isn't also a reactant, and the calculated solids and 100 Pa of O2 can make it up; RPBE's is often many powers of ten above the others', and can give false etching), and the face keeps its structure. In a cycle, residues stay on top and block the face, and a solid that their chemical potentials favour is only noted. The precursor was also run by itself, on the steps that all its cycles on this face share, and once more with its metal's carbides, nitrides, oxides and phosphides free to grow and one atomic layer of the film within reach. Any carbon of its own can also become graphite, with no barrier, in a third such run, and in no other. In those three its own O, and its N except on a nitride, are crowded as its other fragments are. No other solid has a surface of its own, so the model can miss the growth of an oxide that ends a real window. The cycles ended sooner only where they repeated exactly, or were very slow to integrate. Any others are marked as still changing if their deposit varied by over 5% plus 0.005 atoms a nm² in the last 30, unless they swing. A swing's mean can depend on the time steps. The metal and each calculated compound of the film's two elements can grow, with no barrier to nucleation or to mixing, though a bare metal atom reaches a compound only through its pure solid, and one atomic layer of the earlier film can react in each cycle, or in the whole of a reactant's run by itself. Many windows rest on that depth. Bare foreign adatoms that are under 1e-20 a site name no solid, unless the face also holds islands of them, or bare carbon chains.", "crowding": "A fragment's binding weakens as in DFT's layers of it, or of one with the same two or more atoms other than H, and steeply beyond the densest, which a small cell can make too sharp for a large ligand. Any other, and NH3, is raised by the layer's spreading pressure times its van der Waals footprint, and if it's volatile by at most its binding. Any attraction in DFT's layers is left out, unless single atoms gather into islands. A gas with a calculated vapour pressure counts as volatile above 1e-4 Pa, a sharp switch that can itself start or stop the growth. Only this cycle's own layers lend their curves, so another cycle on this face may crowd the same fragment differently. A molecule that may lie on top of the layer takes almost no room, so one that evaporates slowly can pile up past a layer. A metal complex's saddle is raised as its reactants are, and any other by the mean of its two sides. There are no hydrogen bonds between unlike species, so NH3 and H2O are hindered too much. In 5678 of our rev-vdW-DF2 calculations of a fragment or a saddle in a layer of another, made after this rule was chosen, the mean rise was 0.52 eV, and 0.80 eV by this rule, whose mean error was 0.50 eV (77% of the rises' mean size). 40% of those layers were of O, CO, Cl or F, and 75% on pure metals. A full layer can jam, since a step's products need their whole size in it, which can give a false lack of growth. Growth can be very sensitive to those sizes: making one residue 7% smaller cut one cycle's a hundredfold, and giving fragments that differ only in H their own sizes, in place of one, moved some onsets by over 200 K, in several functionals alike. The model also assumes that H crowds only H, that bare metal atoms crowd only each other, that a co-reactant's own O, N, halogen, Si, B, Al or Zn species crowd only each other (but for O beside a halide or oxide precursor), and that all the rest crowd each other. In DFT's layers those groups do crowd each other. The assumption stands in for a real layer's defects and for reactions on top of it, so the groups' amounts can add up to more than a real face holds. One further run has a single group. Where a layer was calculated in two cells, and its lone fragment binds more strongly in the wider one than in the narrower, that gain is left out, as is any smaller repulsion."}, "checks_against_measurements": ["This model missed our pass mark against published processes (70% of each outcome right, and temperatures within 50 K, better than guessing their median and 75% in order). So did an earlier version, whose cases guided its changes. It ran at its own doses, on flat faces, and is fitted to no case, but wasn't built blind to any. Growth counted, self-limited or not, at any temperature that the paper tried, unless one foreign solid stayed favoured. The figures are rev-vdW-DF2's. Its new cases are too few for a pass. Of 6 processes that grew the metal, it grew it in 3, but all of those are just old cases with one more dose. In 6 that grew an oxide or a nitride, it grew no metal, but nothing else either. For 7 precursors, its temperatures of decomposition were a mean 219 K from the published ones (42% of the absolute temperature; +162 K with its sign), or 120 K (23%; +40 K) if their carbon can become graphite, against 85 K for guessing their median. Many of the published ones are only upper bounds, and one is disputed. On the old cases, which are no test of the changes, it grew the metal in 19 of the 24 that did (RPBE in 4, and rev-vdW-DF2 in 2 if every adsorbate crowds every other), and wrongly in 3 of the 11 that didn't. It was off by 78 K (16%; +58 K) in 18 lowest reported temperatures of growth, against 47 K for guessing, and by 267 K (50%; +255 K) in 8 of decomposition, or 126 K (24%; +37 K) with graphite, against 86 K. Temperatures outside 50 to 650 °C count as those ends, and without graphite 9 of the 15 precursors didn't decompose below 650 °C. Most of the processes that grew the metal burn the ligands of Ru, Rh or Ir, and none confirms the model's growth from a chloride, or of a silicide or an aluminide.", "Against the tabulated enthalpies of 26 whole reactions of 12 precursors (halides, carbonyls and RuO₄), for each molecule of precursor, the mean absolute error was 1.57 eV (47% of the mean size) in rev-vdW-DF2, 1.59 (47%) in r²SCAN+rVV10, 1.94 (57%) in optB88-vdW and 1.76 (52%) in RPBE. Every one was too far uphill in every method, so the methods' spread doesn't show this error. VASP repeated three of them in all but RPBE, and was a further 0.05 to 0.36 eV uphill (2% to 13% of the error). In rev-vdW-DF2, 93 differences between them of over 0.3 eV (5.1 on average) were 15% off, and 95% had the right sign. So rev-vdW-DF2 missed our pass mark (0.5 eV and 15%). For 3 that burn two precursors' ligands, the mean absolute error was 5.53 eV (8.9% of the mean size) in rev-vdW-DF2, 4.46 (7.1%) in r²SCAN+rVV10, 5.67 (9.1%) in optB88-vdW and 4.88 (7.8%) in RPBE. So rev-vdW-DF2 missed our pass mark (the same).", "Against 15 barriers of small molecules on Ru, Rh, Ir and NiAl, derived from measurements (three are those of functionals that match molecular beams, one of them RPBE), the mean absolute error was 0.41 eV (46% of the mean size) in rev-vdW-DF2, 0.50 (55%) in r²SCAN+rVV10, 0.35 (39%) in optB88-vdW and 0.16 (18%) in RPBE. On average rev-vdW-DF2 put the 7 from the gas 0.56 eV (77%) too low, the 5 splittings on the surface 0.29 eV (31%) too low and the 3 recombinations 0.28 eV (22%) too high. In rev-vdW-DF2, 29 differences between them of over 0.2 eV (0.87 on average) were 58% off, and 86% had the right sign. So rev-vdW-DF2 missed our pass mark (0.2 eV and 25%, with differences under 50% off and 85% right in sign). RPBE met it. Trends between faces are barely tested. No measured case had a halogen, a precursor or a large ligand, or was on Mo or a silicide.", "Against 9 binding energies of H, O and small molecules on Ru, Rh and Ir, derived from measurements, the mean absolute error was 0.33 eV (29% of the mean size) in rev-vdW-DF2, 0.49 (43%) in r²SCAN+rVV10, 0.33 (29%) in optB88-vdW and 0.29 (25%) in RPBE. In rev-vdW-DF2, all of them were too strong. RPBE's error is mostly that of NH₃ and two alkanes, which it binds too weakly or not at all. In rev-vdW-DF2, 7 differences between them of over 0.2 eV (0.61 on average) were 25% off, and 100% had the right sign. So rev-vdW-DF2 missed our pass mark (0.2 eV and 25%, with differences under 50% off and 85% right in sign). Trends between faces are barely tested. No measured case had a halogen, a precursor or a large ligand, or was on Mo or a compound."], "this_network": {"fragments": 73, "steps": {"with a saddle": 94, "with no saddle on their lowest proposed path": 5, "with an estimated top": 3, "dropped, since a fragment of theirs falls apart by itself": 1}, "layers": 12}, "how_steps_are_given": "Each functional's list is the reaction energy and the barrier (electronic, in eV), and log10 of the rate constant per second at 200, 300 and 400 °C. All are for the bare face, and count from reactants that lie apart, so crowding changes them. A rate is the constant times each reactant's coverage, and a landing's is for one site at its dose's pressure. The bonds and the prefactor are rev-vdW-DF2's, and the prefactor goes with the electronic barrier at 300 °C. The lists of fastest steps rank only scissions, chosen transfers and desorption, and not additions or most other reverse steps, which may be faster.", "cycle": {"simulation": "rev-vdW-DF2's at 575 °C", "outcome": "self-limited growth, off the film's composition, with solid Sc4C3 favoured", "its last cycle's balance for each Sc atom, to two figures, without traces but with side reactions, which an endless supply of gas can make huge": "2.1 ScCp2Cl(g) + 0.86 AlCl3(g) + 0.24 H2(g) → Sc(s) + 1.1 ScCl3(g) + 0.86 AlCl(g) + 0.1 C2H4(g) + 10 C2H2(g) + 0.21 Cl2(g) + 0.053 CH3(g) + 0.1 HCl(g)", "doubt": "For its gases to leave at 575 °C, the model's crowding has to weaken their binding: Cl2's by at least 2.5 eV. On a real face they may stay, or react in another way.", "route": "One closed route along that cycle's net flows, for one unit of Sc. Others run beside it, so its net reaction needn't be the balance. By rev-vdW-DF2's free energies, about 1e-3 Pa of each by-product would stop it, and the model lets none build up. On balance this route takes up no AlCl3 and H2.", "net": {"reaction": "3/2 ScCp2Cl(g) → Sc(s) + 1/2 ScCl3(g) + 15/2 C2H2(g)", "electronic energy, and free energy at 200, 300 and 400 °C with each gas at 1 bar, in eV": {"rev-vdW-DF2": [20.14, 14.11, 12.99, 11.88], "r²SCAN+rVV10": [21.31, 15.27, 14.16, 13.04], "optB88-vdW": [19.75, 13.71, 12.6, 11.48], "RPBE": [18.1, 12.06, 10.95, 9.83]}, "agreement": "The functionals agree on the sign at 300 °C, where they differ by up to 3.21 eV, or 25% of its mean size.", "by_other_methods": {"about": "Enthalpy at 298 K, partly from measurement. The gases and the solid's free atoms are in each method, in Gaussians, with rev-vdW-DF2's vibrations. The atoms condense by their elements' measured enthalpies of sublimation (CRC Handbook, 2000), and a compound forms from its elements in rev-vdW-DF2. It has no spin–orbit coupling, whose lowering of a heavy atom would put deposition further downhill. No rate or simulation uses it. Against the tabulated enthalpies of 12 reductions of gaseous halides and oxides by H₂, the mean absolute error was 0.46 eV (20% of the mean size) in ωB97M-V, 0.55 (23%) in ωB97M(2) and 0.35 (15%) in CCSD(T). So ωB97M-V missed our pass mark (0.5 eV and 15%). On the 26 reactions by which the slabs' methods were checked, the mean absolute error was 0.72 eV (21% of the mean size) in ωB97M-V, 0.85 (25%) in ωB97M(2) and 0.32 (9.4%) in CCSD(T). On the 3 that burn ligands, the mean absolute error was 1.68 eV (2.7% of the mean size) in ωB97M-V, 1.68 (2.7%) in ωB97M(2) and 0.32 (2.1%) in CCSD(T) (on the 1 that gave a value). No scored case had Rh or Ir.", "enthalpy_at_25_°C_eV": {"CCSD(T)": 18.52, "ωB97M-V": 18.77, "ωB97M(2)": 18.72}}}, "doses": [{"dose": "ScCp2Cl", "sum": "2 Sc(s) + 3/2 ScCp2Cl(g) → 3 Sc(cyclo[CCHCHCHCH])* + 1/2 ScCl3(g) + 3/2 H2(g)", "steps": [{"step": "ScCp2Cl(g) → ScCp2Cl*", "times": "3/2", "rev-vdW-DF2": [-1.4, 0.0, 2.9, 3.7, 3.7], "r²SCAN+rVV10": [-1.41, 0.0, 2.2, 3.5, 3.7], "optB88-vdW": [-1.51, 0.0, 2.3, 3.5, 3.7], "RPBE": [-0.16, 0.0, 0.2, 0.1, 0.1]}, {"step": "ScCp2Cl* → ScCpCl* + (Cp)*", "times": "3/2", "note": "Its top is the highest of several saddles.", "rev-vdW-DF2": [-0.8, 0.22, 10.4, 10.7, 11.0], "r²SCAN+rVV10": [-0.8, 0.26, 10.0, 10.4, 10.7], "optB88-vdW": [-0.7, 0.25, 10.1, 10.5, 10.8], "RPBE": [-0.57, 0.65, 5.8, 7.0, 7.8], "bonds_at_the_saddle": "Sc–C 2.44 Å", "log10_prefactor": 12.7}, {"step": "ScCpCl* → Sc(Cp)* + Cl*", "times": "3/2", "rev-vdW-DF2": [0.72, 0.73, 4.9, 6.2, 7.1], "r²SCAN+rVV10": [0.74, 0.76, 4.5, 5.9, 6.9], "optB88-vdW": [0.76, 0.77, 4.4, 5.8, 6.8], "RPBE": [0.78, 0.82, 3.9, 5.4, 6.5], "bonds_at_the_saddle": "Sc–Cl 4.56 Å", "log10_prefactor": 12.6}, {"step": "Sc(Cp)* → Sc(cyclo[CCHCHCHCH])* + H*", "times": "3", "rev-vdW-DF2": [0.12, 1.15, 2.2, 4.0, 5.3], "r²SCAN+rVV10": [0.14, 1.26, 1.0, 3.0, 4.5], "optB88-vdW": [0.14, 1.18, 1.8, 3.7, 5.1], "RPBE": [0.51, 1.38, -0.2, 2.0, 3.6], "bonds_at_the_saddle": "C–H 1.72 Å", "log10_prefactor": 14.1}, {"step": "2 H* → H2*", "times": "3/2", "note": "Its top is the highest of several saddles.", "rev-vdW-DF2": [0.59, 1.05, 2.3, 4.3, 5.6], "r²SCAN+rVV10": [0.71, 1.14, 1.3, 3.5, 4.9], "optB88-vdW": [0.6, 1.1, 1.8, 3.8, 5.2], "RPBE": [0.52, 1.03, 2.5, 4.4, 5.8], "bonds_at_the_saddle": "H–H 1.01 Å", "log10_prefactor": 13.5}, {"step": "H2* → H2(g)", "times": "3/2", "rev-vdW-DF2": [0.28, 0.28, 11.8, 12.1, 12.3], "r²SCAN+rVV10": [0.3, 0.3, 11.5, 11.9, 12.2], "optB88-vdW": [0.27, 0.27, 11.9, 12.2, 12.4], "RPBE": [0.09, 0.09, 13.0, 13.1, 13.1], "log10_prefactor": 14.6}, {"step": "Sc(s) → Sc*", "times": "2", "reaction_energy_eV": {"rev-vdW-DF2": 0.43, "r²SCAN+rVV10": 0.4, "optB88-vdW": 0.45, "RPBE": 0.41}}, {"step": "Sc* + (Cp)* → Sc(Cp)*", "times": "3/2", "note": "Its top is the highest of several saddles.", "rev-vdW-DF2": [-1.2, 0.63, 6.0], "r²SCAN+rVV10": [-1.43, 0.79, 4.4, 5.9, 6.9], "optB88-vdW": [-1.25, 0.6, 6.4, 7.5, 8.3], "RPBE": [-1.56, 0.6, 6.4, 7.5, 8.3], "bonds_at_the_saddle": "Sc–C 4.45 Å", "log10_prefactor": 12.8}, {"step": "Sc* + Cl* → ScCl*", "times": "1/2", "rev-vdW-DF2": [-0.99, 0.0, 12.4, 12.4, 12.4], "r²SCAN+rVV10": [-1.09, 0.02, 12.2, 12.3, 12.3], "optB88-vdW": [-1.01, 0.0, 12.5, 12.4, 12.4], "RPBE": [-1.07, 0.0, 12.5, 12.5, 12.5], "bonds_at_the_saddle": "Sc–Cl 4.44 Å", "log10_prefactor": 12.4}, {"step": "ScCl* + Cl* → ScCl2*", "times": "1/2", "rev-vdW-DF2": [-0.86, 0.0, 12.4, 12.4, 12.4], "r²SCAN+rVV10": [-0.91, 0.02, 12.2, 12.2, 12.2], "optB88-vdW": [-0.89, 0.0, 12.5, 12.5, 12.4], "RPBE": [-0.91, 0.0, 12.5, 12.5, 12.5], "bonds_at_the_saddle": "Sc–Cl 3.76 Å", "log10_prefactor": 12.4}, {"step": "ScCl2* + Cl* → ScCl3*", "times": "1/2", "rev-vdW-DF2": [-0.65, 0.05, 11.9, 12.0, 12.1], "r²SCAN+rVV10": [-0.67, 0.07, 11.7, 11.9, 12.0], "optB88-vdW": [-0.69, 0.03, 12.1, 12.2, 12.2], "RPBE": [-0.68, 0.02, 12.2, 12.2, 12.3], "bonds_at_the_saddle": "Sc–Cl 3.60 Å", "log10_prefactor": 12.4}, {"step": "ScCl3* → ScCl3(g)", "times": "1/2", "rev-vdW-DF2": [2.97, 2.97, -13.3, -8.0, -4.3], "r²SCAN+rVV10": [3.12, 3.12, -14.9, -9.3, -5.4], "optB88-vdW": [3.06, 3.06, -14.2, -8.7, -4.9], "RPBE": [1.82, 1.82, -1.0, 2.2, 4.4], "log10_prefactor": 18.2}]}, {"dose": "H2", "sum": "3 Sc(cyclo[CCHCHCHCH])* + 3/2 H2(g) → 3 Sc(s) + 15/2 C2H2(g)", "steps": [{"step": "Sc(cyclo[CCHCHCHCH])* → Sc* + cyclo[CCHCHCHCH]*", "times": "3", "note": "Its top is the highest of several saddles.", "rev-vdW-DF2": [1.2, 1.77, -6.0, -2.7, -0.4], "r²SCAN+rVV10": [1.34, 2.02, -8.7, -4.9, -2.3], "optB88-vdW": [1.21, 1.75, -5.8, -2.5, -0.2], "RPBE": [1.36, 1.96, -4.4, -1.8], "bonds_at_the_saddle": "Sc–C 3.63 Å", "log10_prefactor": 12.8}, {"step": "cyclo[CCHCHCHCH]* → cyclo[CCCHCHCH]* + H*", "times": "3", "rev-vdW-DF2": [-0.12, 1.28, 0.8, 3.0, 4.5], "r²SCAN+rVV10": [-0.16, 1.32, 0.5, 2.7, 4.2], "optB88-vdW": [-0.16, 1.3, 0.7, 2.8, 4.3], "RPBE": [0.02, 1.38, -0.2, 2.1, 3.8], "bonds_at_the_saddle": "C–H 1.64 Å", "log10_prefactor": 14.3}, {"step": "cyclo[CCCHCHCH]* → CCHCHCHC*", "times": "3", "rev-vdW-DF2": [0.82, 1.21, 1.5, 3.6, 5.2], "r²SCAN+rVV10": [0.81, 1.21, 1.5, 3.6, 5.2], "optB88-vdW": [0.7, 1.13, 2.3, 4.3, 5.8], "RPBE": [0.66, 1.07, 3.0, 4.9, 6.2], "bonds_at_the_saddle": "C–C 2.28 Å", "log10_prefactor": 14.3}, {"step": "CCHCHCHC* → CCHCHCC* + H*", "times": "3", "rev-vdW-DF2": [0.43, 1.2, 1.9, 3.8, 5.2], "r²SCAN+rVV10": [0.37, 1.2, 1.8, 3.8, 5.2], "optB88-vdW": [0.42, 1.27, 1.2, 3.3, 4.7], "RPBE": [0.5, 1.37, 0.1, 2.4, 4.0], "bonds_at_the_saddle": "C–H 1.49 Å", "log10_prefactor": 14.4}, {"step": "CCHCHCC* → CHCHC* + C2*", "times": "3", "rev-vdW-DF2": [-0.11, 0.94, 2.8, 4.4, 5.5], "r²SCAN+rVV10": [-0.17, 1.05, 1.6, 3.5, 4.8], "optB88-vdW": [-0.18, 0.87, 3.6, 5.1, 6.1], "RPBE": [0.28, 1.38, -1.9, 0.6, 2.3], "bonds_at_the_saddle": "C–C 1.93 Å", "log10_prefactor": 12.7}, {"step": "CHCHC* → CHC* + CH*", "times": "3", "rev-vdW-DF2": [0.67, 1.4, -0.3, 2.2, 4.0], "r²SCAN+rVV10": [0.4, 1.39, -0.2, 2.3, 4.0], "optB88-vdW": [0.59, 1.38, -0.1, 2.4, 4.1], "RPBE": [0.88, 1.42, -0.6, 2.0, 3.8], "bonds_at_the_saddle": "C–C 2.30 Å", "log10_prefactor": 14.5}, {"step": "H2(g) → H2*", "times": "3/2", "rev-vdW-DF2": [-0.28, 0.0, 5.8, 5.7, 5.7], "r²SCAN+rVV10": [-0.3, 0.0, 5.8, 5.7, 5.7], "optB88-vdW": [-0.27, 0.0, 5.8, 5.7, 5.7], "RPBE": [-0.09, 0.0, 4.9, 5.0, 5.1]}, {"step": "H2* → 2 H*", "times": "3/2", "note": "Its top is the highest of several saddles.", "rev-vdW-DF2": [-0.59, 0.46, 8.2, 8.9, 9.3], "r²SCAN+rVV10": [-0.71, 0.43, 8.6, 9.2, 9.6], "optB88-vdW": [-0.6, 0.5, 7.8, 8.5, 9.1], "RPBE": [-0.52, 0.52, 7.7, 8.4, 8.9], "bonds_at_the_saddle": "H–H 1.01 Å", "log10_prefactor": 12.9}, {"step": "C2* + H* → CHC*", "times": "3", "rev-vdW-DF2": [0.21, 1.09, 1.6, 3.6, 5.0], "r²SCAN+rVV10": [0.19, 1.19, 0.6, 2.8, 4.3], "optB88-vdW": [0.26, 1.14, 1.1, 3.2, 4.7], "RPBE": [0.07, 1.06, 1.9, 3.9, 5.3], "bonds_at_the_saddle": "C–H 1.58 Å", "log10_prefactor": 13.2}, {"step": "CHC* + H* → C2H2*", "times": "6", "rev-vdW-DF2": [-0.38, 1.07, 2.3, 4.2, 5.6], "r²SCAN+rVV10": [-0.25, 1.27, 0.1, 2.5, 4.1], "optB88-vdW": [-0.35, 1.12, 1.7, 3.8, 5.2], "RPBE": [-0.59, 0.94, 3.7, 5.4, 6.6], "bonds_at_the_saddle": "C–H 1.57 Å", "log10_prefactor": 13.6}, {"step": "2 CH* → C2H2*", "times": "3/2", "rev-vdW-DF2": [-0.45, 0.61, 6.1, 7.3], "r²SCAN+rVV10": [-0.24, 0.81, 3.9, 5.5, 6.5], "optB88-vdW": [-0.34, 0.67, 5.4, 6.7, 7.6], "RPBE": [-0.64, 0.54, 6.8, 7.9, 8.6], "bonds_at_the_saddle": "C–C 2.39 Å", "log10_prefactor": 12.6}, {"step": "C2H2* → C2H2(g)", "times": "15/2", "rev-vdW-DF2": [2.35, 2.35, -7.7, -3.4, -0.4], "r²SCAN+rVV10": [2.52, 2.52, -9.5, -4.9, -1.7], "optB88-vdW": [2.35, 2.35, -7.7, -3.5, -0.5], "RPBE": [1.71, 1.71, -0.9, 2.2, 4.3], "log10_prefactor": 17.2}, {"step": "Sc* → Sc(s)", "times": "3", "reaction_energy_eV": {"rev-vdW-DF2": -0.43, "r²SCAN+rVV10": -0.4, "optB88-vdW": -0.45, "RPBE": -0.41}}]}]}, "competing_reactions": {"fastest_steps_of_each_reactant_and_ligand": {"ScCp2Cl*": [{"step": "ScCp2Cl* → ScCpCl* + (Cp)*", "values": "as above"}, {"step": "ScCp2Cl* → ScCp2* + Cl*", "rev-vdW-DF2": [-0.01, 0.23, 10.2, 10.5, 10.8], "r²SCAN+rVV10": [0.01, 0.25, 9.9, 10.4, 10.7], "optB88-vdW": [0.11, 0.29, 9.5, 10.0, 10.4], "RPBE": [0.45, 0.49, 7.5, 8.3, 8.9], "bonds_at_the_saddle": "Sc–Cl 3.58 Å", "log10_prefactor": 12.6}, {"step": "ScCp2Cl* + Al* → ScCp2* + AlCl*", "rev-vdW-DF2": [0.07, 0.42, 8.6, 9.3, 9.9], "r²SCAN+rVV10": [0.02, 0.53, 7.5, 8.4, 9.1], "optB88-vdW": [0.2, 0.47, 8.9, 9.5], "RPBE": [0.21, 0.71, 5.6, 6.8, 7.7], "bonds_at_the_saddle": "Sc–Cl 4.34 Å, Cl–Al 2.79 Å", "log10_prefactor": 13.0}, {"step": "ScCp2Cl* → ScCp2Cl(g)", "rev-vdW-DF2": [1.4, 1.4, 3.4, 5.9, 7.5], "r²SCAN+rVV10": [1.41, 1.41, 3.3, 5.8, 7.4], "optB88-vdW": [1.51, 1.51, 2.2, 4.9, 6.7], "RPBE": [0.16, 0.16, 13.0, 13.1, 13.1], "log10_prefactor": 18.2}], "AlCl3*": [{"step": "AlCl3* → AlCl2* + Cl*", "rev-vdW-DF2": [-0.23, 0.08, 11.8, 11.9, 12.0], "r²SCAN+rVV10": [-0.25, 0.13, 11.3, 11.5, 11.7], "optB88-vdW": [-0.21, 0.09, 11.6, 11.8, 11.9], "RPBE": [-0.23, 0.12, 11.3, 11.5, 11.7], "bonds_at_the_saddle": "Al–Cl 2.91 Å", "log10_prefactor": 12.6}, {"step": "ScCp2Cl* + AlCl3* → ScCp2* + AlCl4*", "note": "In DFT further bonds parted beyond its top.", "rev-vdW-DF2": [0.62, 0.62, 6.0], "r²SCAN+rVV10": [0.66, 0.66, 5.6, 6.9, 7.8], "optB88-vdW": [0.67, 0.67, 5.5, 6.8, 7.7], "RPBE": [0.89, 0.9, 2.9, 4.6, 5.7], "bonds_at_the_saddle": "Sc–Cl 2.69 Å, Cl–Al 2.94 Å", "log10_prefactor": 12.7}, {"step": "AlCl3* → AlCl3(g)", "rev-vdW-DF2": [1.8, 1.8, -2.6, 0.6, 2.8], "r²SCAN+rVV10": [1.85, 1.85, -3.1, 0.1, 2.4], "optB88-vdW": [1.84, 1.84, -3.0, 0.2, 2.5], "RPBE": [0.9, 0.9, 7.0, 8.5, 9.5], "log10_prefactor": 16.4}], "H2*": [{"step": "H2* → H2(g)", "values": "as above"}, {"step": "H2* → 2 H*", "values": "as above"}, {"step": "H2* + Cl* → HCl* + H*", "rev-vdW-DF2": [1.23, 1.35, -1.0, 1.3, 2.9], "r²SCAN+rVV10": [1.2, 1.35, -1.0, 1.3, 2.9], "optB88-vdW": [1.27, 1.4, -1.5, 0.9, 2.5], "RPBE": [1.09, 1.26, 0.0, 2.1, 3.6], "bonds_at_the_saddle": "H–H 1.11 Å, H–Cl 1.50 Å", "log10_prefactor": 13.2}], "(Cp)*": [{"step": "(Cp)* → cyclo[CCHCHCHCH]* + H*", "rev-vdW-DF2": [0.12, 1.62, -2.6, 0.1, 2.0], "r²SCAN+rVV10": [0.05, 1.63, -2.7, 0.0, 1.9], "optB88-vdW": [0.1, 1.68, -3.2, -0.4, 1.6], "RPBE": [0.31, 1.75, -4.0, -1.0, 1.0], "bonds_at_the_saddle": "C–H 1.67 Å", "log10_prefactor": 14.3}]}, "the_precursor_alone": {"about": "One dose and purge of the precursor on the clean face at 400 °C, in rev-vdW-DF2's simulation.", "gases_given_off_less_taken_up_per_nm2": {"H2(g)": 6.0, "ScCp2Cl(g)": -1.6, "ScCl3(g)": 0.52, "C2H2(g)": 0.12, "CpH(g)": 0.014}, "left_on_each_nm2": {"C2*": 5.2, "Sc(cyclo[CCHCHCHCH])*": 0.5, "cyclo[CCCHCHCH]*": 0.33, "C*": 0.23, "Al*": 0.13}, "one_of_its_routes": "ScCp2Cl(g) → 2/3 Sc(cyclo[CCHCHCHCH])* + 1/3 ScCl3(g) + 4/3 cyclo[CCCHCHCH]* + 5/3 H2(g)", "steps": [{"step": "ScCp2Cl(g) → ScCp2Cl*", "values": "as above"}, {"step": "ScCp2Cl* → Sc(cyclo[CCHCHCHCH])CpCl* + H*", "times": "4/3", "rev-vdW-DF2": [-0.92, 0.59, 7.9, 8.7, 9.3], "r²SCAN+rVV10": [-0.94, 0.58, 8.0, 8.8, 9.3], "optB88-vdW": [-0.83, 0.68, 7.0, 7.9, 8.6], "RPBE": [-0.19, 1.12, 2.3, 4.0, 5.3], "bonds_at_the_saddle": "C–H 1.34 Å", "log10_prefactor": 13.9}, {"step": "Sc(cyclo[CCHCHCHCH])CpCl* → ScCpCl* + cyclo[CCHCHCHCH]*", "times": "4/3", "rev-vdW-DF2": [0.24, 0.66, 5.6, 6.9, 7.7], "r²SCAN+rVV10": [0.19, 0.67, 5.5, 6.8, 7.7], "optB88-vdW": [0.24, 0.65, 5.8, 7.0, 7.9], "RPBE": [-0.07, 0.49, 7.4, 8.3, 9.0], "bonds_at_the_saddle": "Sc–C 3.43 Å", "log10_prefactor": 12.7}, {"step": "ScCpCl* → Sc(Cp)* + Cl*", "times": "2/3", "values": "as above"}, {"step": "ScCpCl* → ScCl* + (Cp)*", "times": "1/3", "note": "Its top is the highest of several saddles.", "rev-vdW-DF2": [0.93, 1.63, -4.6, -1.6, 0.5], "r²SCAN+rVV10": [1.09, 1.92, -7.7, -4.1, -1.6], "optB88-vdW": [0.99, 1.67, -5.0, -1.9, 0.3], "RPBE": [1.27, 1.96, -4.4, -1.9], "bonds_at_the_saddle": "Sc–C 4.20 Å", "log10_prefactor": 12.8}, {"step": "ScCpCl* + (Cp)* → ScCp2Cl*", "times": "1/3", "note": "Its top is the highest of several saddles.", "rev-vdW-DF2": [0.8, 1.02, 1.4, 3.2, 4.6], "r²SCAN+rVV10": [0.8, 1.06, 1.0, 2.9, 4.3], "optB88-vdW": [0.7, 0.95, 2.2, 3.9, 5.1], "RPBE": [0.57, 1.22, -0.7, 1.5, 3.1], "bonds_at_the_saddle": "Sc–C 2.44 Å", "log10_prefactor": 12.3}, {"step": "Sc(Cp)* → Sc(cyclo[CCHCHCHCH])* + H*", "times": "2/3", "values": "as above"}, {"step": "cyclo[CCHCHCHCH]* → cyclo[CCCHCHCH]* + H*", "times": "4/3", "values": "as above"}, {"step": "ScCl* + Cl* → ScCl2*", "times": "1/3", "values": "as above"}, {"step": "ScCl2* + Cl* → ScCl3*", "times": "1/3", "values": "as above"}, {"step": "ScCl3* → ScCl3(g)", "times": "1/3", "values": "as above"}, {"step": "2 H* → H2*", "times": "5/3", "values": "as above"}, {"step": "H2* → H2(g)", "times": "5/3", "values": "as above"}]}, "by_thermodynamics": {"about": "Each reactant's most favourable overall reaction by itself or with the film, whatever its rate, among the calculated solids and this network's gases, by rev-vdW-DF2's free energy at 300 °C.", "ScCp2Cl": {"reaction": "22/5 Al3Sc(s) + ScCp2Cl(g) → 33/10 Al4C3(s) + 0.03333 Sc2C3(s) + 1/3 ScCl3(s) + 5 ScH2(s)", "electronic energy, and free energy at 200, 300 and 400 °C with each gas at 1 bar, in eV": {"rev-vdW-DF2": [-6.6, -5.93, -5.55, -5.18], "r²SCAN+rVV10": [-7.92, -7.25, -6.87, -6.5], "optB88-vdW": [-8.66, -7.99, -7.61, -7.24], "RPBE": [-1.02, -0.35, 0.03, 0.4]}, "agreement": "The functionals disagree on the sign at 300 °C, where they differ by up to 7.64 eV, or 152% of its mean size."}, "AlCl3": {"reaction": "Al3Sc(s) + AlCl3(g) → ScCl3(s) + 4 Al(s)", "electronic energy, and free energy at 200, 300 and 400 °C with each gas at 1 bar, in eV": {"rev-vdW-DF2": [-1.77, -0.94, -0.78, -0.62], "r²SCAN+rVV10": [-2.06, -1.23, -1.07, -0.92], "optB88-vdW": [-1.89, -1.06, -0.9, -0.74], "RPBE": [-0.9, -0.07, 0.09, 0.24]}, "agreement": "The functionals disagree on the sign at 300 °C, where they differ by up to 1.16 eV, or 163% of its mean size."}, "H2": "none"}, "decomposition_in_the_gas": {"method": "Single points in Gaussian bases in our DFT code, on PBE0-D3(BJ) structures, for the single steps that a search with the learned potential OrbMol-v2 found likeliest. Saddles have transition-state theory's rates, and bonds that break without one a ceiling, from rejoining at every collision. The rates are for 10 Pa of the vapour in 100 Pa of N2, and are forward ones alone, so less is lost where the products rejoin. Surfaces, chains and routes of several steps aren't counted, and can be far faster. Against 5 measured rates of silanes' and aluminium alkyls' eliminations at high pressure, the rates were off by a mean factor of 18.1 in ωB97M-V, 19.8 in PBE0-D3(BJ) and 86.0 in r²SCAN-D4. As free-energy barriers, in ωB97M-V, 8 differences between them of over 0.2 eV (0.68 on average) were 29% off, and 100% had the right sign. So ωB97M-V missed our pass mark (tenfold, with differences under 50% off and 85% right in sign). No transition metal's rate was checked, nor the slowing at low pressure. These rates aren't in the simulation.", "ScCp2Cl": {"fastest_at_400_°C": "ScCp2Cl → ScCpCl + Cp", "log10 of a ceiling on the calculated channels' forward rate per second at 200, 300 and 400 °C": {"ωB97M-V": [-24.9, -15.9, -10.5], "PBE0-D3(BJ)": [-24.1, -15.6, -10.2], "r²SCAN-D4": [-23.8, -15.5, -10.1], "ωB97M(2)": [-27.9, -18.3, -12.4], "CCSD(T)": [-27.6, -18.1, -12.3]}, "notes_on_the_results": {"doubts": ["The splitting of Sc2Cp4Cl2 isn't counted as decomposition. In ωB97M-V, under 0.1% of the formula units in 10 Pa are single ScCp2Cl at 100 °C, and 99.9% at 400 °C. The total lacks their reactions with each other, and the oligomers' own channels."]}}, "AlCl3": {"fastest_at_400_°C": "AlCl3 → AlCl2 + Cl", "log10 of a ceiling on the calculated channels' forward rate per second at 200, 300 and 400 °C": {"ωB97M-V": [-40.4, -30.4, -24.0], "PBE0-D3(BJ)": [-38.6, -28.8, -22.6], "r²SCAN-D4": [-38.8, -29.1, -22.9], "ωB97M(2)": [-39.3, -29.6, -23.4], "CCSD(T)": [-39.3, -29.6, -23.4]}, "notes_on_the_results": {"doubts": ["The splitting of Al2Cl6 isn't counted as decomposition. In ωB97M-V, 0.134% of the formula units in 10 Pa are single AlCl3 at 100 °C, and 99.8% at 400 °C. The total lacks their reactions with each other, and the oligomers' own channels."]}}, "H2": {"fastest_at_400_°C": "H2 → 2 H", "log10 of a ceiling on the calculated channels' forward rate per second at 200, 300 and 400 °C": {"ωB97M-V": [-39.8, -31.6, -25.8], "PBE0-D3(BJ)": [-38.0, -30.1, -24.5], "r²SCAN-D4": [-39.4, -31.3, -25.6], "ωB97M(2)": [-39.8, -31.6, -25.8], "CCSD(T)": [-40.2, -31.9, -26.1]}}}}, "simulated_growth": {"about": "Simulated every 25 °C. Growth is the metal's atoms a nm² in the last cycle, and counts from 0.15. It's unlimited, as in chemical vapour deposition, if it's over 30 or if a dose of the precursor by itself still deposits over a quarter as much after 200 to 1,900 s of it, on the shared steps, which lack any traps or routes that this cycle's add. That deposit may then still be changing, by tenfold or more. What one reactant deposits otherwise is named at about that share, and etching is a net loss of the metal. Such rates assume an endless supply of gas. Self-limited growth needn't be saturated, since the cycle may clear the residues that stop a reactant by itself. A window is where growth is self-limited, the metal's share of the deposit is within 9 at.% of the film's, the precursor doesn't go on depositing with its residues, and no foreign solid is named. One is named only if it's favoured at the end of every dose (in unlimited growth, of the precursor's), among the elements and the incomplete set of compounds, nearly all binary, that were calculated. The face also has to hold over one atom a nm² of each of its foreign elements, even if only in whole ligands, so a solid may be favoured within a window too. Of several, the one that gains most for each of its atoms is named, though another may be more stable. Where the cycles swing, and no solid passes that test in all of them, one that passes it in over half of them is named. All four functionals put every checked deposition from a halide, a carbonyl or RuO4 too far uphill, by about half of its enthalpy's mean size, so a lack of growth, or etching, may be false even where they agree.", "doubt": "The precursor's carbon has no sink in the model's main runs, so any that stays shuts the face, and limits the growth by assumption. A lack of deposition by the precursor alone, or a window's upper end, is therefore no sign that it's stable. In the other limit, if its carbon can also become graphite with no barrier, which may be too easy, the precursor alone first goes on depositing at 350 °C in rev-vdW-DF2. Only bare C atoms and chains become graphite, so any other fragments can jam the face, and delay that by over 100 K. ScCl3 leaves as fast as its vapour pressure in the model allows at 275 to 300 °C in rev-vdW-DF2; 350 to 375 °C in r²SCAN+rVV10; 325 to 375 °C in optB88-vdW. That rate is an upper bound, and the pressure can be several powers of ten off, so any etching, onset or end of growth there is unsure. In rev-vdW-DF2 at 350 to 400 °C a dose converts or removes nearly all of the main solid in the one layer within reach, so with a deeper reach it might go on. Near or below the simulated amounts of C*, DFT's layers rebuild the face or react, so their saturation is unsure, and a real face may go on reacting.", "rev-vdW-DF2": {"outcomes": {"50 to 175 °C": "no growth of Al3Sc, with solid ScCl3 favoured", "200 to 250 °C": "no growth of Al3Sc, with solid C favoured", "275 to 325 °C": "etching, with solid C favoured", "350 to 550 °C": "etching, with solid C favoured; a dose converts or removes nearly all of the main solid within reach, so the amounts may depend on that assumed depth", "575 °C": "self-limited growth, off the film's composition, with solid Sc4C3 favoured", "600 to 650 °C": "etching, with solid C favoured; a dose converts or removes nearly all of the main solid within reach, so the amounts may depend on that assumed depth"}, "°C": [100, 150, 200, 250, 300, 350, 400], "Sc in a cycle": [0, 0, 0, -0.042, -0.82, -2.9, -3.8], "Al in a cycle": [0, 0, -0.0077, -0.13, -2.5, -8.8, -11], "Sc from the precursor alone, with no sink for its carbon": [0, 0, 0, 0, 0.0086, 0, 0], "Sc from the precursor alone, if its residues can form solids, and its carbon graphite, with no barrier": [0, 0, 0, 0, 0.021, 0.42, 2.7], "still_changing_in_the_last_cycle": "250 °C", "where_the_layer_swings_from_cycle_to_cycle_so_that_the_last_ones'_mean_is_given": "425 to 500 °C", "C left in broken ligands by its first dose": [7.6, 8.3, 8.2, 9.6, 15, 15], "at_250_°C_where_the_cycles_give_no_growth": {"left_on_each_nm2": {"ScCl3*": 2.3, "cyclo[CCCHCHCH]*": 0.42, "AlCl2*": 0.32, "Al*": 0.3}}}, "r²SCAN+rVV10": {"outcomes": {"50 to 175 °C": "no growth of Al3Sc, with solid ScCl3 favoured", "200 to 375 °C": "no growth of Al3Sc, with solid C favoured", "400 to 475 °C": "etching, with solid C favoured", "500 to 650 °C": "etching, with solid C favoured; a dose converts or removes nearly all of the main solid within reach, so the amounts may depend on that assumed depth"}, "°C": [100, 150, 200, 250, 300, 350, 400], "Sc in a cycle": [0, 0, 0, 0, 0, -0.0085, -0.16], "Al in a cycle": [0, 0, 0, 0, 0, -0.025, -0.47], "Sc from the precursor alone, with no sink for its carbon": [0, 0, 0, 0, 0, 0, 0.013], "Sc from the precursor alone, if its residues can form solids, and its carbon graphite, with no barrier": [0, 0, 0, 0, 0, 0, 0.1], "C left in broken ligands by its first dose": [7.0, 8.3, 8.2, 8.0, 7.6, 7.4, 11], "at_375_°C_where_the_cycles_give_no_growth": {"left_on_each_nm2": {"Al*": 3.0, "C*": 2.3, "ScCpCl*": 0.42, "Cl*": 0.2}}}, "optB88-vdW": {"outcomes": {"50 to 175 °C": "no growth of Al3Sc, with solid ScCl3 favoured", "200 °C": "no growth of Al3Sc, with solid C favoured", "225 to 300 °C": "no growth of Al3Sc, with solid ScCl3 favoured", "325 to 350 °C": "etching, with solid Sc4C3 favoured", "375 to 650 °C": "etching, with solid C favoured; a dose converts or removes nearly all of the main solid within reach, so the amounts may depend on that assumed depth"}, "°C": [100, 150, 200, 250, 300, 350, 400], "Sc in a cycle": [0, -0.006, -0.017, 0, -0.066, -1.5, -3.8], "Al in a cycle": [0, -0.018, -0.052, -0.058, -0.2, -4.4, -11], "Sc from the precursor alone, with no sink for its carbon": [0, 0, 0, 0, 0.011, 0, 0], "Sc from the precursor alone, if its residues can form solids, and its carbon graphite, with no barrier": [0, 0, 0, 0, 0.03, 0.33, 2.7], "still_changing_in_the_last_cycle": "225 °C", "where_the_film_loses_almost_only_Al,_which_can't_last": "250 °C", "C left in broken ligands by its first dose": [4.9, 8.2, 8.2, 7.9, 8.9, 12, 14], "at_300_°C_where_the_cycles_give_no_growth": {"left_on_each_nm2": {"ScCl3*": 2.6, "Sc(cyclo[CCHCHCHCH])*": 0.14}}}, "RPBE": {"outcomes": {"50 to 100 °C": "no growth of Al3Sc, with solid ScCl3 favoured", "125 to 200 °C": "no growth of Al3Sc", "225 to 250 °C": "etching", "275 to 650 °C": "etching; a dose converts or removes nearly all of the main solid within reach, so the amounts may depend on that assumed depth"}, "°C": [100, 150, 200, 250, 300, 350, 400], "Sc in a cycle": [-0.053, 0, -0.072, -1.6, -3.8, -3.8, -3.8], "Al in a cycle": [-0.16, -0.012, -0.21, -4.6, -11, -11, -11], "Sc from the precursor alone, with no sink for its carbon": [0, 0, 0, 0, 0, 0, 0], "Sc from the precursor alone, if its residues can form solids, and its carbon graphite, with no barrier": [0, 0, 0, 0, 0, 0, 0.0052], "C left in broken ligands by its first dose": [0, 0, 0, 0, 0, 0.006, 0.011], "at_200_°C_where_the_cycles_give_no_growth": {"left_on_each_nm2": {"Al*": 0.24}}}, "rev-vdW-DF2, if every adsorbate crowds every other": {"50 to 175 °C": "no growth of Al3Sc, with solid ScCl3 favoured", "200 °C": "no growth of Al3Sc, with solid Sc4C3 favoured", "225 °C": "no growth of Al3Sc, with solid Sc2C3 favoured", "250 °C": "no growth of Al3Sc, with solid C favoured", "275 to 325 °C": "etching, with solid C favoured", "350 to 650 °C": "etching, with solid C favoured; a dose converts or removes nearly all of the main solid within reach, so the amounts may depend on that assumed depth"}, "rev-vdW-DF2, if a metal atom can join or leave the film with one halogen, as at a kink": {"50 to 150 °C": "no growth of Al3Sc, with solid ScCl3 favoured", "175 °C": "no growth of Al3Sc, with solid Al4C3 favoured", "200 to 250 °C": "no growth of Al3Sc, with solid ScCl3 favoured", "275 °C": "etching", "300 °C": "etching, with solid C favoured", "325 to 475 °C": "etching, with solid C favoured; a dose converts or removes nearly all of the main solid within reach, so the amounts may depend on that assumed depth", "500 to 550 °C": "etching, with solid Sc4C3 favoured; a dose converts or removes nearly all of the main solid within reach, so the amounts may depend on that assumed depth", "575 to 650 °C": "etching, with solid C favoured; a dose converts or removes nearly all of the main solid within reach, so the amounts may depend on that assumed depth"}}, "one_simulated_cycle": {"about": "Cycle 14 of rev-vdW-DF2's simulation at 575 °C, on each nm². Only the largest amounts are given.", "doses": [{"dose": "ScCp2Cl", "gases_given_off_less_taken_up": {"H2(g)": 2.6, "ScCp2Cl(g)": -0.95, "ScCl3(g)": 0.32, "C2H2(g)": 0.027}, "left_after_its_purge": {"Sc*": 6.7, "C2*": 5.0, "Sc(cyclo[CCHCHCHCH])*": 1.1, "C*": 0.38}, "change_in_solids": {"Sc(s)": -0.43}}, {"dose": "AlCl3", "gases_given_off_less_taken_up": {"AlCl3(g)": -0.39, "AlCl(g)": 0.39, "ScCl3(g)": 0.18, "Cl2(g)": 0.097, "HCl(g)": 0.045, "Cl(g)": 0.0068, "H2(g)": 0.0065}, "left_after_its_purge": {"Sc*": 6.7, "C2*": 5.1, "Sc(cyclo[CCHCHCHCH])*": 1.1, "C*": 0.35}, "change_in_solids": {"Sc(s)": -0.16}}, {"dose": "H2", "gases_given_off_less_taken_up": {"C2H2(g)": 4.7, "H2(g)": -2.7, "C2H4(g)": 0.046, "CH3(g)": 0.024, "CH4(g)": 0.011}, "left_after_its_purge": {"Sc*": 6.7, "C*": 3.2, "C2*": 1.6}, "change_in_solids": {"Sc(s)": 1.1}}]}, "simulated_window_up_to_400_°C": {"rev-vdW-DF2": "none", "r²SCAN+rVV10": "none", "optB88-vdW": "none", "RPBE": "none", "agreement": "No functional has one.", "rev-vdW-DF2, if every adsorbate crowds every other": "none", "rev-vdW-DF2, if a metal atom can join or leave the film with one halogen, as at a kink": "none"}}